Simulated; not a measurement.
{"formula": "KSrAsO4·8H2O", "space_group": "I4_1md", "property": "lattice thermal conductivity", "of": {"temperature_K": 600}, "method": {"name": "the phonons' Boltzmann equation with three-phonon, four-phonon and isotope scattering, and wave-like tunnelling between branches, on forces from r²SCAN", "program": "The DFT code, phono3py 4.13 and FourPhonon 1.3, with our own scripts for the force constants", "known_error": "In our tests near 300 K, some in PBEsol, crystals that were too anharmonic for this method or had imaginary modes came out at 0.3 to 4 times the measured value."}, "notes": ["The crystal is taken as perfectly ordered, and any mixing of its elements on one kind of site, as in a solid solution, would usually lower the conductivity, and greatly if their masses differ widely.", "An element's sites are numbered in the order in which the structure lists them.", "Wavevectors q are in the reciprocal axes of the conventional cell.", "The remaining notes are on the crystal's structure and ground state.", "The gap in r²SCAN is typically 20 to 30% too narrow, by our tests."], "caution": "Some of these results are doubtful; see the notes after them.", "values": {"conductivity_W_per_m_K": null}, "structure": {"cell": {"a": 7.108, "c": 23.53}, "sites": [["K", "4a", 0, 0, -0.0002], ["Sr", "4a", 0, 0, 0.1596], ["H", "16c", 0.1095, 0.3543, 0.074], ["H", "16c", 0.1099, 0.1412, 0.3465], ["H", "16c", 0.1696, 0.2289, 0.6759], ["H", "16c", 0.1743, 0.2929, 0.7385], ["As", "4a", 0, 0, 0.5828], ["O", "8b", 0, 0.1981, 0.623], ["O", "8b", 0, 0.219, 0.3375], ["O", "8b", 0, 0.2831, 0.0872], ["O", "8b", 0, 0.3013, 0.7929], ["O", "16c", 0.2313, 0.2576, 0.4559]], "relaxed_in": "r²SCAN", "starting_structure": "a calculated one from the Materials Project"}, "ground_state": {"method": "r²SCAN", "program": "dft", "energy_above_hull_meV_per_atom": 0, "magnetic_order": "none"}, "notes_on_the_results": {"notes": ["The conductivity isn't settled, since at 600 K the calculated widths of its phonons are on average 35.0% of their frequencies, counting none as over 100%, and we trust this perturbation theory only up to 8%. Without four-phonon scattering, whose calculated rates are unsure once they are so high, the mean width would be 9.4%. The fitted force constants give no imaginary phonon.", "The solution itself came to 2.09 W/(m K), as a mean over directions. That and the figures below may be far off, and count as no values. In our tests, crystals that were too anharmonic mostly came out at 0.4 to 0.9 times their measured conductivities, but CuI at 4 times. The force constants were fitted to the forces in 36 randomly displaced supercells, with Born charges found by perturbation theory with r²SCAN.", "The conductivity is the same in every direction, to within 0.1%.", "The heat capacity is 2.98 MJ/(m³ K). In displacements as large as classical thermal motion's, the cubic forces are 30% of the harmonic ones. The strongest bonds set that figure, which says little of a loosely held atom. Over all the modes, most of which carry little heat, the phonons' widths are on average 35.0% of their frequencies, and would be 9.4% without four-phonon scattering. Four-phonon collisions make 36% of the scattering of those that carry the heat.", "Half of the heat is carried by phonons below 50 cm⁻¹, and nine tenths below 152, in a spectrum that reaches 3571 and whose widest gap runs from 1771 to 3299. Half is carried by free paths of over 4.2 nm, in modes that hold 0.34% of the heat capacity. Half is carried by phonons that are faster than 2.2 km/s, and half by those that live longer than 1.7 ps. These medians follow whichever modes still carry the heat, so more scattering can raise them.", "By frequency, in steps of 50 cm⁻¹ from zero, the shares of the heat are 50, 36, 4, 3, 2 and 3%, with 2% above 300. By branch, counted from the lowest at each wavevector, the first 6 carry 23, 16, 28, 4, 7 and 2%, and the other 180 together 20%.", "These are the 8 modes with the largest shares of the heat on this mesh of 150 wavevectors, each with its number of equivalent wavevectors, its frequency, speed and lifetime, and their joint share: branch 3 at q = (1/5, 0, 0), ×4, 51 cm⁻¹, 4.7 km/s, 2.5 ps, 8.7%; branch 3 at q = (0, 0, 1/3), ×2, 22 cm⁻¹, 4.5 km/s, 11 ps, 6.8%; branch 1 at q = (1/5, 0, 1/3), ×8, 24 cm⁻¹, 2.2 km/s, 4.5 ps, 5.6%; branch 1 at q = (1/5, 0, 0), ×4, 21 cm⁻¹, 2.4 km/s, 6.0 ps, 5.4%; branch 3 at q = (1/5, 0, 1/3), ×8, 54 cm⁻¹, 3.5 km/s, 1.7 ps, 5.4%; branch 2 at q = (1/5, 0, 1/3), ×8, 28 cm⁻¹, 2.6 km/s, 1.6 ps, 2.7%; branch 5 at q = (1/5, 0, 2/3), ×8, 62 cm⁻¹, 3.8 km/s, 1.0 ps, 2.7%; branch 1 at q = (0, 0, 1/3), ×2, 11 cm⁻¹, 2.2 km/s, 17 ps, 2.5%. The modes nearest Γ also stand for the longer waves that the mesh misses, so their shares, and those of the lowest frequencies, depend on the mesh. The four-phonon rates are sampled at random, so the lifetime and share of a mode that is scattered mostly that way can be far off.", "It would be 9% higher without four-phonon scattering, the same with one isotope of each element, and the same by relaxation times. Tunnelling between modes gives 88% of it, or 1.8 W/(m K), which is left out of the shares of the heat above. In grains of 100 nm, whose walls scatter every phonon, it is 2.07 W/(m K), or 99% as much. That includes 1.8 W/(m K) of tunnelling, which was calculated again with the walls' scattering added to the modes' widths. Of the heat in those grains, tunnelling aside, half is carried below 51 cm⁻¹ and nine tenths below 170, and the lowest three branches carry 65%. Tunnelling isn't calculated again for the mean values without four-phonon scattering and with one isotope of each element, but is held at 1.8 W/(m K).", "By the fitted force constants, the lowest optical mode at Γ is 55 cm⁻¹, moving the atoms mostly perpendicular to c, with 44% of its kinetic energy on O (11% on O5 and 11% on O1), 31% on Sr and 20% on As; and the lowest mode of the waves that double the cell, at the zone-boundary point q = (0, 0, 1), is 28 cm⁻¹, moving the atoms mostly perpendicular to c, with 47% of its kinetic energy on O (13% on O5), 21% on Sr and 19% on As. Under 40 cm⁻¹ the fit can be off by tens of cm⁻¹, and can hide a weak instability. A mode can be low because its atoms are heavy, so these shares needn't show which atom is held most loosely.", "At 600 K its phonons are strongly damped. Heat then also shifts their frequencies, which is left out, and can change the value by a third or more. The widths and the four-phonon share may be too high, and the conductivity too low, since the crystal has stiff bonds, with phonons up to 3571 cm⁻¹, and where such bonds swing, as in a molecular ion, this method can overstate four-phonon scattering. Hydrogen's zero-point motion is large, and its effect on the force constants is left out. In our test, r²SCAN gave LiH 1.5 times its measured conductivity, and NaH 3 times a pressed pellet's.", "A separate calculation of its harmonic spectrum, by frozen waves, found no imaginary mode at its own wavevectors."]}, "run_times": {"this_property": ["Drawing of randomly displaced supercells: 6 s on 4 vCPUs (AMD EPYC).", "r²SCAN single point, 40 runs: from 10 s (186 atoms, 2 k-points) to 59 s (310 atoms, 6 k-points) on 16 vCPUs (AMD EPYC), summing to 14 min.", "r²SCAN DFPT permittivity and Born charges with their ground state (62 atoms, 25 k-points, further k-points of its own for the field's response): 31 s on 16 vCPUs (AMD EPYC).", "phono3py and FourPhonon, phonon Boltzmann transport with three-phonon scattering and randomly sampled four-phonon processes, after a fit of force constants to given forces (62 atoms, 150 three-phonon q-points): 32 min on 16 vCPUs (AMD EPYC).", "Together these used 12 vCPU-hours."]}}